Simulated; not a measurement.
{"formula": "La3WO7", "space_group": "P2_1/m", "property": "magnetic ground state among collinear orders", "method": {"name": "r²SCAN+U (U = 3 eV on W)", "program": "dft", "known_error": "On oxides and halides with a U in our tests, it told rightly whether a magnet has a net moment or is an antiferromagnet in 158 of 184, missed measured ordered moments by 0.3 μB on average, and gave an order to 10 of 11 that really have none. Its competing phases and elements may have used one too. Put on one zero, their energies agreed within 0.13 meV per atom in nine of ten, but about one magnetic run in fifty ended in another state."}, "notes": ["The moments are spins alone, and a site's is that within a sphere whose radius is about 0.4 of its atom's shortest bond. That holds only a third to three quarters of a 4d or 5d ion's spin.", "The values with spin–orbit coupling rest on a further run, with no atom moved and the spins started along c. All the others leave it out.", "The gap in r²SCAN+U may be too narrow, but a U on Mo or W can also open a gap in a crystal that is really a metal.", "The magnetic orders were compared without spin–orbit coupling, which is strong on W, and can change which is lowest.", "A U can give moments to a compound with one d electron that really has none, as it does the metal SrVO₃, and VO₂, whose ions really pair.", "With a U, an order of the d orbitals can distort a crystal far more than it really does."], "caution": "Some of these results are doubtful; see the notes after them.", "values": {"magnetic_order": "antiferromagnetic", "kind_of_order_is_decided_in_this_method": true, "net_moment_μB_per_formula_unit": 0.0, "site_moments_μB": {"W": [0.41, -0.41]}, "with_spin_orbit": {"sizes_of_spin_moments_μB": {"W": 0.4}}, "without_it_on_the_same_k_points": {"sizes_of_spin_moments_μB": {"W": 0.41}}, "list_of_orders": [{"order": "the ground state's order (spins opposed in all of the W–W pairs at 3.88 Å, none at 6.68 Å and none at 6.80 Å)", "energy_meV_per_magnetic_atom": -36}, {"order": "spins opposed in all of the W–W pairs at 3.88 Å, none at 6.68 Å and all at 6.80 Å", "energy_meV_per_magnetic_atom": -36}, {"order": "spins opposed in all of the W–W pairs at 3.88 Å, all at 6.68 Å and none at 6.80 Å", "energy_meV_per_magnetic_atom": -36}, {"order": "spins opposed in all of the W–W pairs at 3.88 Å, all at 6.68 Å and all at 6.80 Å", "energy_meV_per_magnetic_atom": -36}, {"order": "parallel spins", "energy_meV_per_magnetic_atom": 0}]}, "structure": {"cell": {"a": 6.674, "b": 7.773, "c": 6.779, "beta": 111.59}, "sites": [["La", "2a", 0, 0, 0], ["La", "2e", 0.0828, 0.25, 0.5278], ["La", "2e", 0.5269, 0.25, 0.0772], ["W", "2d", 0.5, 0, 0.5], ["O", "2e", 0.1501, 0.25, 0.8885], ["O", "2e", 0.4281, 0.25, 0.4345], ["O", "2e", 0.9023, 0.25, 0.1631], ["O", "4f", 0.2007, 0.538, 0.4503], ["O", "4f", 0.4269, 0.5329, 0.1839]], "relaxed_in": "r²SCAN+U (U = 3 eV on W)", "starting_structure": "a calculated one from the Alexandria database"}, "ground_state": {"method": "r²SCAN+U", "program": "dft", "energy_above_hull_meV_per_atom": 10}, "notes_on_the_results": {"notes": ["By their coarse meshes of k-points, the list's energies can be several meV off.", "The crystal's relaxation began in space group Cmcm with 22 atoms in the primitive cell, and didn't keep that symmetry.", "The lowest calculated mixture of competing phases rests on the fitted energy of W, with which that metal's compounds are usually off by 0.1 eV for each of its atoms, and seldom by over 0.3. Alloys and other metal-rich compounds of W are left out in r²SCAN+U, and one of them might lower the mixture.", "Spins are opposed in all of the W–W pairs at 3.89 Å. The spins form alternating (010) layers, 3.9 Å apart. The pairs that O bridges at over 140° are W–O–W at 3.89 Å (150°), all opposed.", "This is the lowest state found from 13 collinear starts. The list's distances and energies, per W, are from rougher runs with fewer k-points, on the structure relaxed from parallel spins. With the two compared states relaxed and with the full k-points, this state lies 48 meV per W below parallel spins. The list leaves out further states, from −16.9 up.", "The electrons with a U may settle in several states, and this is the lowest that a search found in this cell. The orbitals with a U have less symmetry than the starting structure, and the atoms were free to follow. A run that starts from free atoms' orbitals, with high parallel spins, ends instead in another insulating state. Before DFT's relaxation, which may have begun from a structure that a learned potential had relaxed, that lies 3 meV per atom above the lowest state that a search of the orbitals finds."]}}